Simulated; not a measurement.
{"formula": "BaSrYWO6", "space_group": "P2", "property": "magnetic ground state among collinear orders", "method": {"name": "r²SCAN+U (U = 3 eV on W)", "program": "dft", "known_error": "On oxides and halides with a U in our tests, it told rightly whether a magnet has a net moment or is an antiferromagnet in 158 of 184, missed measured ordered moments by 0.3 μB on average, and gave an order to 10 of 11 that really have none. Its competing phases and elements may have used any of our builds. Put on one zero, their energies agreed within 0.13 meV per atom in nine of ten, but about one magnetic run in fifty ended in another state."}, "notes": ["The moments are spins alone, and a site's is that within a sphere whose radius is about 0.4 of its atom's shortest bond. That holds only a third to three quarters of a 4d or 5d ion's spin.", "A label such as W1 counts that element's sites, in the structure's order.", "The values with spin–orbit coupling rest on a further run, with no atom moved and the spins started along c. All the others leave it out.", "The gap in r²SCAN+U may be too narrow, but a U on Mo or W can also open a gap in a crystal that is really a metal.", "The magnetic orders were compared without spin–orbit coupling, which is strong on W, and can change which is lowest.", "A U can give moments to a compound with one d electron that really has none, as it does the metal SrVO₃, and VO₂, whose ions really pair.", "With a U, an order of the d orbitals can distort a crystal far more than it really does."], "caution": "Some of these results are doubtful; see the notes after them.", "values": {"magnetic_order": "ferromagnetic", "kind_of_order_is_decided_in_this_method": false, "net_moment_μB_per_formula_unit": 1.0, "magnetisation_T": 0.08, "site_moments_μB": {"W1": 0.43, "W2": 0.43}, "with_spin_orbit": {"sizes_of_spin_moments_μB": {"W": 0.41}, "net_spin_moment_μB_per_formula_unit": 0.96}, "without_it_on_the_same_k_points": {"sizes_of_spin_moments_μB": {"W": 0.43}, "net_spin_moment_μB_per_formula_unit": 1.0}, "list_of_orders": [{"order": "parallel spins", "energy_meV_per_magnetic_atom": 0}, {"order": "spins opposed in none of the W2–W2 pairs at 5.84 Å, half of the W1–W1 pairs at 5.85 Å and half of the W1–W2 pairs at 5.88 Å", "energy_meV_per_magnetic_atom": 0.1}, {"order": "spins opposed in all of the W2–W2 pairs at 5.84 Å, half of the W1–W1 pairs at 5.85 Å and half of the W1–W2 pairs at 5.88 Å", "energy_meV_per_magnetic_atom": 0.3}]}, "structure": {"cell": {"a": 8.286, "b": 8.442, "c": 8.294, "beta": 90.11}, "sites": [["Ba", "1a", 0, 0, 0], ["Ba", "1b", 0, 0.008, 0.5], ["Ba", "1c", 0.5, 0.503, 0], ["Ba", "1d", 0.5, 0.0043, 0.5], ["Sr", "1a", 0, 0.5053, 0], ["Sr", "1b", 0, 0.502, 0.5], ["Sr", "1c", 0.5, 0.0084, 0], ["Sr", "1d", 0.5, 0.5115, 0.5], ["Y", "2e", 0.2502, 0.2562, 0.2496], ["Y", "2e", 0.2502, 0.7535, 0.7507], ["W", "2e", 0.2514, 0.2581, 0.7499], ["W", "2e", 0.2512, 0.7516, 0.2506], ["O", "2e", 0.0117, 0.2808, 0.7138], ["O", "2e", 0.0213, 0.7331, 0.2866], ["O", "2e", 0.2096, 0.731, 0.012], ["O", "2e", 0.2127, 0.2751, 0.9786], ["O", "2e", 0.2344, 0.0188, 0.762], ["O", "2e", 0.2335, 0.9916, 0.2398], ["O", "2e", 0.2744, 0.4939, 0.7319], ["O", "2e", 0.2752, 0.5167, 0.2666], ["O", "2e", 0.2838, 0.2486, 0.5207], ["O", "2e", 0.288, 0.7624, 0.4882], ["O", "2e", 0.4786, 0.7761, 0.21], ["O", "2e", 0.4879, 0.2327, 0.7913]], "relaxed_in": "r²SCAN+U (U = 3 eV on W)", "starting_structure": "a calculated one from the Materials Project"}, "ground_state": {"method": "r²SCAN+U", "program": "dft", "energy_above_hull_meV_per_atom": 28}, "notes_on_the_results": {"notes": ["By their coarse meshes of k-points, the list's energies can be several meV off.", "The lowest orders that were compared lie within 1 meV per magnetic atom of each other, so in this method the crystal would order only below about 10 K, if at all, unless other pairs of spins couple more strongly.", "The crystal's relaxation began in space group P222 with 40 atoms in the primitive cell, and didn't keep that symmetry.", "The lowest calculated mixture of competing phases rests on the fitted energy of W, with which that metal's compounds are usually off by 0.1 eV for each of its atoms, and seldom by over 0.3. Alloys and other metal-rich compounds of W are left out in r²SCAN+U, and one of them might lower the mixture.", "The magnetic order is undecided, since the lowest states are too close to rank with confidence. One of them has opposed spins and no net moment, and the values are for another.", "This is the lowest state found from 36 collinear starts. The list's distances and energies, per W, are from rougher runs with fewer k-points, on the structure relaxed from parallel spins. With the full k-points, and relaxed only where that promised a gain, the best other state lies within 0.1 meV per W of it. The best other state turns over less often than the simplest orders do, as with two layers up and two down, or unevenly, as with one spin in four. Against parallel spins, the lowest of the simplest lies at +3.9 meV per W with the full k-points. The gap depends on the order: in r²SCAN+U and on the same k-points, another state, with opposed spins and no net moment, has a gap that is 0.23 eV wider. The list leaves out further states, from +0.4 up.", "The electrons with a U may settle in several states, and this is the lowest that a search found in this cell. The orbitals with a U have less symmetry than the starting structure, and the atoms were free to follow."]}}